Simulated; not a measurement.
{"formula": "Ga0.938Cu0.062N", "space_group": "P6_3mc", "property": "random alloy", "of": {"alloy": "Ga1-xCuxN", "x": 0.062}, "method": {"name": "r²SCAN on a special quasirandom cell of 64 atoms, at 0 K and without the entropy of mixing; the gap is HSE06's without spin–orbit coupling, from that cell's highest filled level to its lowest empty one", "program": "The DFT code, and icet 4.0 for the arrangement", "known_error": "In our tests on 44 magnetic insulators of 3d metals, HSE06 missed the measured gap, mostly an edge of absorption, by 0.7 eV on average, and was usually too wide."}, "notes": ["The gap is that of one small arrangement, whose outermost levels may lie on a few atoms, so it can differ in a larger cell.", "In our tests two codes' mixing energies differed by up to 1.3 meV per atom, which here would be 0.04 eV in the interaction parameter.", "The cell's spins were started in the ferromagnetic order that was found for CuN. No other start was tried, so a lower state may exist, and a real alloy's spins may be disordered. The mixing energy is taken from each end member's own lowest state, which for GaN has no moments.", "Without a U, r²SCAN's gap in a compound with moments on an open d shell can be several times too narrow, or missing.", "HSE06 can hold up the moments of an open d shell, and open a false gap in a compound that is really a metal, or make a real gap far too wide.", "r²SCAN can choose the wrong magnetic order for an end member, or give one to a crystal that really has none.", "The cell holds only 2 Cu atoms, so it is a rough stand-in for a random alloy.", "The distances are means over each shared site's 4 nearest atoms.", "The formation energy is relative to fcc Cu, α-Ga and N₂ molecules."], "values": {"band_gap_eV": 0.88, "mixing_energy_meV_per_atom": 27.6, "interaction_parameter_eV_per_shared_site": 0.941, "formation_energy_eV_per_atom": -0.525, "net_spin_moment_μB_per_atom": 0.06, "mean_sizes_of_spin_moments_in_atomic_spheres_μB": {"Cu": 0.75, "N": 0.06}, "density_g_per_cm3": 6.09, "volume_Å3_per_atom": 11.37, "volume_above_vegards_law_percent": 0.4, "mean_nearest_neighbour_distances_Å": {"Ga–N": 1.95, "Cu–N": 1.97}}, "structure": {"cell": {"a": 3.186, "c": 5.173}, "sites": [[{"Ga": 0.938, "Cu": 0.062}, "2b", "1/3", "2/3", 0], ["N", "2b", "1/3", "2/3", 0.3777]], "relaxed_in": "r²SCAN", "starting_structure": "one between the relaxed GaN and CuN, both begun in the structure of GaN, which is a calculated one from the Materials Project"}, "ground_state": {"method": "r²SCAN", "program": "dft", "energy_above_hull_meV_per_atom": 88}, "notes_on_the_results": {"notes": ["Among measured and predicted phases the hull is of GaN (P6_3mc), solid N2 (Pa-3) and Cu, and lies 60 meV per atom below the end members in this structure, from which the mixing energy is taken.", "The structure is the supercell's average, in GaN's symmetry, and the atoms lie up to 0.04 Å from its sites. A learned potential took the relaxation's first steps, and DFT finished it."]}, "run_times": {"this_property": ["r²SCAN single point, 2 runs (4 atoms): 4 s (245 k-points, spin-polarised) and 5 s (1,008 k-points) on 4 vCPUs (Intel Xeon).", "r²SCAN relaxation (4 atoms, 245 k-points, 4 steps): 4 s on 4 vCPUs (Intel Xeon).", "r²SCAN single point with band energies, 2 runs (4 atoms, 245 k-points): 5 s (bands at 3 k-points) and 7 s (bands at 125 k-points) on 4 vCPUs (Intel Xeon).", "The learned potential PET-MAD, first guess at the structure, which DFT may not use (4 atoms): 16 s on 4 vCPUs (AMD EPYC).", "r²SCAN single point, 10 runs: from 4 s (4 atoms, 245 k-points, spin-polarised) to 19 s (8 atoms, 504 k-points, spin-polarised, light settings) on 4 vCPUs (AMD EPYC), summing to 1.7 min.", "r²SCAN single point, 2 runs (spin-polarised): 11 s (8 atoms, 576 k-points, light settings) and 9.9 min (64 atoms, 6×6×6 k-mesh) on 16 vCPUs (AMD EPYC).", "r²SCAN relaxation, 5 runs (4 atoms, spin-polarised): from 12 s (486 k-points, 4 steps) to 19 s (320 k-points, 9 steps) on 4 vCPUs (AMD EPYC), summing to 79 s.", "r²SCAN relaxation, 3 runs: from 14 s (4 atoms, 6,292 k-points, 9 steps) to 5.5 min (64 atoms, 4×4×4 k-mesh, spin-polarised, 5 steps) on 16 vCPUs (AMD EPYC), summing to 6.0 min.", "r²SCAN single point with band energies, 4 runs (spin-polarised): from 16 s (4 atoms, 6,292 k-points, bands at 356 k-points) to 12 min (64 atoms, 6×6×6 k-mesh, bands at 70 k-points) on 16 vCPUs (AMD EPYC), summing to 35 min.", "The learned potential PET-OMat, relaxations of the shaken end members, with the choice of their supercell (64 atoms): 51 s on 4 vCPUs (AMD EPYC).", "icet and the learned potential PET-OMat, search for a special quasirandom structure, and its relaxation to start DFT from (64 atoms): 53 s on 4 vCPUs (AMD EPYC).", "HSE06 single point with band energies, 3 runs (64 atoms, 8 k-points, spin-polarised): from 5.5 min to 6.8 min (both of those: bands at 2 k-points) on 32 vCPUs (AMD EPYC), summing to 19 min.", "PBEsol+U single point, 6 runs (64 atoms, 8 k-points, spin-polarised): 21 to 36 s each on 16 vCPUs (AMD EPYC), summing to 2.7 min.", "PBEsol+U search for the lowest filling of the orbitals (64 atoms, 8 k-points, spin-polarised, light settings): 25 min on 16 vCPUs (AMD EPYC).", "Together these used 31 vCPU-hours.", "Its runs, timed or not, include those on its pure end members."]}}